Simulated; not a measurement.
{"material": "AlN with Hf on 8.33% of the cation sites and C on 8.33% of the anion sites, stress-free", "series": ["AlN with 4 X on cation sites and 4 C on anion sites, in a cell of 48 formula units, stress-free: the element X changes", "AlN with n Hf on cation sites and n C on anion sites, in a cell of 48 formula units, stress-free: the number n changes", "Wurtzites with 4 Hf on cation sites and 4 C on anion sites, in a cell of 48 formula units, stress-free: the host changes"], "method": "Plane-wave PAW DFT in our DFT code, with static nuclei, in a neutral periodic cell of 48 formula units, Al44Hf4C4N44. Structures were searched with the learned potential PET-MAD, which also proposed the steps, and relaxed on r²SCAN+rVV10's forces at the k-point (¼, ¼, ¼). Values in r²SCAN, PBEsol and LDA are each relaxed again in that functional, on its own lattice, and HSE06's are single points on the r²SCAN+rVV10 structures. Energies, gaps and charges are taken on four k-points that include Γ, after a search for lower electronic states, which also tries spin in the main method, and in the others if the gap is narrow. A gap is between the last filled and the first empty level there, a defect's included. The smooth cutoff is centred at 570 eV, or 510 eV in HSE06. The cell's size and c/a are free, and it keeps its hexagonal shape. The cations are in one fixed quasi-random arrangement. Coordinations are Hoppe's effective ones, with their weighted bond lengths. The dopants' and vacancies' sites aren't searched again in the reversed state, so it can differ in energy. Uniform reversal is a climbing elastic band on which the columns of atoms along c are held in step. The atoms are otherwise free. A barrier is its top over the starting state. That top wasn't tested for a second unstable direction, so a lower way may lie beside it. The polarisation is half the charge that a reversal moves along c, by Berry phases. Those phases, and the images' and the reversed state's energies, are at (¼, ¼, ¼). The steepest slope is the field along c at which the band's own path would run downhill throughout. Nothing is relaxed in a field, so it only estimates the intrinsic coercive field. Real films switch by nuclei and moving walls, at lower fields. The free path holds no atoms, and its barrier depends on the cell's size. It was searched with PET-MAD, on which its way between the saddles rests. The other methods have only the saddle that is highest in the main one.", "known_errors": ["The checks against measurements give mean differences, for r²SCAN+rVV10 unless another method is named. Our marks were set beforehand. A value's is in brackets, and changes between compositions or stresses have to be within 50% of their size, with 80% going the right way.", "The polarisation, against the remanent one of AlScN, AlBN, AlYN, AlGdN, GaScN and ZnMgO films: 7% off on 15 values (mark 10%); the changes are 37% off; 6 of 6 go the right way. This met our marks.", "The steepest slope of a uniform reversal's energy against its polarisation, in stress-free cells, against alloy films' coercive fields: 4.0 times as large on 9 values (mark 50%). This missed our marks. In clamped AlScN it's 6 times. Films switch by nuclei and moving walls.", "That slope's relative changes, against those of coercive fields: the changes are 39% off; 12 of 14 go the right way. This met our marks.", "Barriers have no measured values. Other dopants weren't checked, nor the effects of vacancies.", "VASP's r²SCAN+rVV10 differs by 1% on 6 barriers (of 228 meV per formula unit on average).", "In undoped crystals, on 24 barriers (of 409 meV per formula unit on average), the differences from the RPA are 3% for r²SCAN+rVV10, 4% for r²SCAN, 8% for PBEsol, 4% for LDA and 2% for HSE06.", "The free path is searched twice, the second time harder, and the lower sound one is kept. ", "Our DFT code warns that the Berry phases' mesh is coarse, but 2×2×4 k-points changed 7 polarisations by 0.2% at most.", "Another quasi-random arrangement of the dopants changed 12 uniform barriers by 4% on average, and 19 meV per formula unit at most."], "starting_state": {"r²SCAN+rVV10": {"a_A": 3.174, "c_A": 4.944, "c_over_a": 1.558, "mean_u": 0.3915, "least_and_most_buckling_of_a_column_A": [0.35, 0.59], "volume_per_cation_site_A3": 21.56, "by_element": {"Al": {"coordination": 4.0, "bond_A": 1.904, "bader_charge_e": 2.49}, "Hf": {"coordination": 4.3, "bond_A": 2.096, "bader_charge_e": 2.34}, "N": {"coordination": 3.9, "bond_A": 1.908, "bader_charge_e": -2.44}, "C": {"coordination": 4.1, "bond_A": 1.98, "bader_charge_e": -2.94}}}, "gap_eV": {"r²SCAN+rVV10": 3.3, "HSE06": 4.0}}, "uniform_reversal": {"by the layered hexagonal structure": {"motion": "Each buckled layer flattens, and buckles the other way.", "barrier_meV_per_formula_unit": {"r²SCAN+rVV10": 191.9, "r²SCAN": 200.1, "PBEsol": 158.0, "LDA": 157.4, "HSE06": 190.5}, "polarisation_uC_per_cm2": {"r²SCAN+rVV10": 123.8, "r²SCAN": 123.7, "PBEsol": 122.3, "LDA": 124.1}, "steepest_slope_as_a_field_there_and_back_MV_per_cm": {"r²SCAN+rVV10": [26.2, 23.5], "r²SCAN": [26.8, 24.2], "PBEsol": [22.4, 19.8], "LDA": [22.9, 20.2]}, "reversed_state's_energy_meV_per_formula_unit": {"r²SCAN+rVV10": 19.3, "r²SCAN": 18.6, "PBEsol": 18.3, "LDA": 18.4}, "r²SCAN+rVV10": {"anions'_mean_travel_against_the_cations_A": 1.096, "effective_charge_of_an_anion_over_that_travel_e": -3.04, "images": {"charge_switched_uC_per_cm2": [0.0, 8.5, 20.6, 38.6, 64.0, 97.5, 132.0, 167.7, 195.2, 215.3, 229.3, 239.6, 247.5], "energy_meV_per_formula_unit": [0.0, 14.6, 55.4, 115.1, 170.4, 191.7, 186.7, 180.1, 150.7, 106.0, 63.7, 32.2, 19.3], "largest_force_left_eV_per_A": 0.06}}, "top": {"r²SCAN+rVV10": {"a_A": 3.319, "c_A": 4.299, "c_over_a": 1.295, "mean_u": 0.4802, "least_and_most_buckling_of_a_column_A": [0.03, 0.1], "volume_per_cation_site_A3": 20.5, "by_element": {"Al": {"coordination": 4.3, "bond_A": 1.946, "bader_charge_e": 2.52}, "Hf": {"coordination": 4.8, "bond_A": 2.101, "bader_charge_e": 2.29}, "N": {"coordination": 4.3, "bond_A": 1.952, "bader_charge_e": -2.46}, "C": {"coordination": 4.8, "bond_A": 2.002, "bader_charge_e": -2.87}}}, "gap_eV": {"r²SCAN+rVV10": 2.75, "HSE06": 3.48}}}}, "lowest_free_path_found": {"search": "PET-MAD relaxed 10 paths, towards 1 reversed state. The one that was kept, by its r²SCAN+rVV10 top, began as the route by the layered hexagonal structure, taken by single columns. It has 20 high summits in PET-MAD, of which r²SCAN+rVV10 refined 1.", "barrier_meV_per_formula_unit": {"r²SCAN+rVV10": 86.6, "r²SCAN": 83.2, "PBEsol": 83.7, "LDA": 86.5, "HSE06": 84.9}, "r²SCAN+rVV10": {"barrier_eV_per_cell": 4.16, "barrier_over_the_lowest_uniform_one": 0.45, "columns_at_the_top": {"under a fifth of the way": 9, "on their way": 1, "over four fifths of the way": 14}}, "top": {"r²SCAN+rVV10": {"a_A": 3.182, "c_A": 5.003, "c_over_a": 1.572, "mean_u": 0.5249, "least_and_most_buckling_of_a_column_A": [-0.61, 0.62], "volume_per_cation_site_A3": 21.93, "by_element": {"Al": {"coordination": 3.9, "bond_A": 1.899, "bader_charge_e": 2.49}, "Hf": {"coordination": 4.1, "bond_A": 2.079, "bader_charge_e": 2.28}, "N": {"coordination": 3.9, "bond_A": 1.903, "bader_charge_e": -2.44}, "C": {"coordination": 4.0, "bond_A": 1.976, "bader_charge_e": -2.8}}}, "gap_eV": {"r²SCAN+rVV10": 3.48, "HSE06": 4.16}}}, "changes": {"from": "AlN, stress-free", "the barrier to uniform reversal by the layered hexagonal structure, in meV per formula unit": {"r²SCAN+rVV10": -34.3, "r²SCAN": -34.7, "PBEsol": -36.5, "LDA": -36.7, "HSE06": -33.1, "methods_agree_on_the_sign": "yes"}, "the barrier on the lowest free path found, in meV per formula unit": {"r²SCAN+rVV10": -8.4, "r²SCAN": -8.2, "PBEsol": -8.8, "LDA": -9.5, "HSE06": -7.1, "methods_agree_on_the_sign": "yes"}, "the polarisation that reverses by the layered hexagonal structure, in μC/cm²": {"r²SCAN+rVV10": -11.2, "r²SCAN": -11.0, "PBEsol": -11.5, "LDA": -11.9, "methods_agree_on_the_sign": "yes"}}, "r²SCAN+rVV10_structure_at_the_top_by_the_layered_hexagonal_structure": {"cell_A": [[9.956, 0.0, 0.0], [0.0, 11.496, 0.0], [0.0, 0.0, 8.597]], "fractional_positions": {"Al": "0.9984 0.0023 0.9769; 0.1639 0.2506 0.9768; 0.0009 0.1659 0.2286; 0.1601 0.4161 0.2187; 0.9947 0.0016 0.4808; 0.1616 0.2510 0.4806; 0.9991 0.1670 0.7288; 0.1606 0.4168 0.7362; 0.9968 0.5004 0.9773; 0.1632 0.7519 0.9761; 0.0039 0.6651 0.2275; 0.1595 0.9167 0.2205; 0.9949 0.4992 0.4799; 0.1600 0.7526 0.4809; 0.0006 0.6657 0.7295; 0.1613 0.9171 0.7356; 0.3314 0.0001 0.9820; 0.5017 0.2443 0.9849; 0.3297 0.1709 0.2211; 0.5017 0.4115 0.2282; 0.5036 0.2442 0.4729; 0.3302 0.1652 0.7360; 0.3306 0.5041 0.9837; 0.4987 0.7531 0.9694; 0.3287 0.6771 0.2209; 0.5027 0.9201 0.2214; 0.5040 0.7526 0.4879; 0.3295 0.6745 0.7337; 0.5026 0.9183 0.7348; 0.6699 0.9976 0.9769; 0.8341 0.2472 0.9805; 0.6685 0.1624 0.2265; 0.8371 0.4102 0.2285; 0.6730 0.9984 0.4808; 0.8325 0.2478 0.4771; 0.6704 0.1613 0.7314; 0.8388 0.4128 0.7300; 0.6726 0.4953 0.9782; 0.8394 0.7523 0.9740; 0.8370 0.9192 0.2276; 0.6754 0.4984 0.4798; 0.8385 0.7519 0.4827; 0.6725 0.6691 0.7335; 0.8360 0.9169 0.7301", "Hf": "0.3313 0.9988 0.4661; 0.5023 0.4132 0.7229; 0.3262 0.5058 0.4604; 0.6672 0.6665 0.2164", "N": "0.9980 0.0027 0.2155; 0.1629 0.2514 0.2151; 0.9993 0.1656 0.4689; 0.1509 0.4116 0.4684; 0.9984 0.0025 0.7192; 0.1652 0.2506 0.7196; 0.9994 0.1670 0.9661; 0.1622 0.4163 0.9650; 0.9956 0.5000 0.2145; 0.1620 0.7528 0.2151; 0.0011 0.6632 0.4680; 0.1502 0.9134 0.4700; 0.9983 0.5004 0.7200; 0.1623 0.7524 0.7188; 0.0013 0.6659 0.9666; 0.1614 0.9172 0.9646; 0.5015 0.2442 0.2154; 0.3302 0.1772 0.4704; 0.3305 0.9985 0.7252; 0.5019 0.2339 0.7203; 0.3310 0.1696 0.9654; 0.5031 0.4120 0.9732; 0.4914 0.7583 0.2180; 0.3318 0.6861 0.4706; 0.5139 0.9145 0.4718; 0.3222 0.5072 0.7248; 0.5002 0.7516 0.7173; 0.3308 0.6740 0.9626; 0.5017 0.9189 0.9626; 0.6704 0.9972 0.2144; 0.8345 0.2460 0.2194; 0.6687 0.1616 0.4658; 0.8364 0.4132 0.4681; 0.6707 0.9979 0.7207; 0.8324 0.2479 0.7161; 0.6694 0.1640 0.9697; 0.8361 0.4109 0.9673; 0.6723 0.4871 0.2180; 0.8468 0.7561 0.2219; 0.6707 0.6667 0.4754; 0.8347 0.9171 0.4681; 0.6814 0.5020 0.7191; 0.8395 0.7529 0.7137; 0.8365 0.9169 0.9668", "C": "0.3307 0.0009 0.2154; 0.5072 0.4128 0.4697; 0.3305 0.5050 0.2119; 0.6693 0.6666 0.9658"}}, "run_times": ["one route's r²SCAN+rVV10 relaxations and elastic bands in our DFT code, with starts and steps from PET-MAD (96 atoms): 2,544 s on 8 vCPUs (Intel Xeon).", "a search for paths with PET-MAD, and its r²SCAN+rVV10 saddles in our DFT code, 2 runs (96 atoms): 2,589 to 6,209 s each on 16 vCPUs (AMD EPYC, Intel Xeon).", "r²SCAN+rVV10 single points in our DFT code, with a search for lower electronic states and Bader charges (96 atoms): 1,991 s on 8 vCPUs (Intel Xeon).", "the phases, bands and saddle relaxed again in r²SCAN, in our DFT code, with steps from PET-MAD (96 atoms): 368 s on 8 vCPUs (AMD EPYC).", "r²SCAN single points in our DFT code, with a search for lower electronic states (96 atoms): 980 s on 8 vCPUs (Intel Xeon).", "the phases, bands and saddle relaxed again in PBEsol, in our DFT code, with steps from PET-MAD (96 atoms): 292 s on 8 vCPUs (AMD EPYC).", "PBEsol single points in our DFT code, with a search for lower electronic states (96 atoms): 160 s on 8 vCPUs (Intel Xeon).", "the phases, bands and saddle relaxed again in LDA, in our DFT code, with steps from PET-MAD (96 atoms): 494 s on 8 vCPUs (Intel Xeon).", "LDA single points in our DFT code, with a search for lower electronic states (96 atoms): 95 s on 8 vCPUs (Intel Xeon).", "HSE06 single points in our DFT code, with a search for lower electronic states (96 atoms): 36 s on one H100.", "r²SCAN+rVV10 single points in our DFT code, with a search for lower electronic states and Berry phases (96 atoms): 598 s on 8 vCPUs (AMD EPYC).", "r²SCAN single points in our DFT code, with a search for lower electronic states and Berry phases (96 atoms): 620 s on 8 vCPUs (Intel Xeon).", "PBEsol single points in our DFT code, with a search for lower electronic states and Berry phases (96 atoms): 188 s on 8 vCPUs (AMD EPYC).", "LDA single points in our DFT code, with a search for lower electronic states and Berry phases (96 atoms): 162 s on 8 vCPUs (Intel Xeon)."]}